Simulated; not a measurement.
{"formula": "C5H7Br3N2", "space_group": "P2_1/c", "property": "band gap", "method": {"name": "HSE06, without phonons or spin–orbit coupling, but for the values that name the coupling", "program": "dft", "known_error": "In our tests on crystals of molecules or rare-gas atoms, HSE06's gap was 2 to 4.6 eV narrower than our G₀W₀'s and 3.8 narrower than one measured band gap, though 0.3 above one edge of absorption."}, "notes": ["Coordinates of k are in the reciprocal axes of the conventional cell."], "values": {"band_gap_eV": 5.15, "gap_type": "direct", "valence_top_at": "zone-boundary point k = (0.5, 0, 0)", "conduction_bottom_at": "zone-boundary point k = (0.5, 0, 0)", "least_direct_gap_eV": 5.15, "band_gap_with_spin_orbit_eV": 5.1}, "structure": {"cell": {"a": 5.565, "b": 11.156, "c": 14.266, "beta": 103.9}, "sites": [["C", "4e", 0.0242, 0.1316, 0.4097], ["C", "4e", 0.057, 0.1523, 0.7805], ["C", "4e", 0.2411, 0.1891, 0.8677], ["C", "4e", 0.433, 0.2168, 0.5019], ["C", "4e", 0.4228, 0.689, 0.5116], ["H", "4e", 0.0077, 0.2273, 0.7307], ["H", "4e", 0.0414, 0.6224, 0.0245], ["H", "4e", 0.092, 0.0456, 0.3904], ["H", "4e", 0.1106, 0.6181, 0.7014], ["H", "4e", 0.1269, 0.662, 0.1489], ["H", "4e", 0.1345, 0.0802, 0.7456], ["H", "4e", 0.4874, 0.558, 0.6278], ["N", "4e", 0.2245, 0.2184, 0.4258], ["N", "4e", 0.4542, 0.1325, 0.9051], ["Br", "4e", 0.1186, 0.638, 0.437], ["Br", "4e", 0.4135, 0.0859, 0.222], ["Br", "4e", 0.4799, 0.1057, 0.6018]], "relaxed_in": "r²SCAN+rVV10", "starting_structure": "a measured one from the Crystallography Open Database"}, "ground_state": {"method": "r²SCAN+rVV10", "program": "dft", "energy_above_hull_meV_per_atom": 252, "band_gap_eV": 4.26, "magnetic_order": "none"}, "notes_on_the_results": {"notes": ["The gap with spin–orbit coupling is HSE06's, less the 0.05 eV that the coupling takes from the gap in r²SCAN on this structure."]}, "run_times": {"this_property": ["HSE06 single point with band energies (68 atoms, 6 k-points, bands at 6 k-points): 32 s on 32 vCPUs (Intel Xeon).", "r²SCAN single point, 2 runs (68 atoms): 12 s (12 k-points) and 36 s (48 k-points) on 16 vCPUs (Intel Xeon).", "r²SCAN single point with band energies, 2 runs (68 atoms, 12 k-points): 22 s (bands at 18 k-points) and 55 s (bands at 62 k-points) on 16 vCPUs (Intel Xeon).", "r²SCAN+SOC single point with band energies (68 atoms, 12 k-points, with a search for the band edges over many further k-points): 73 s on 16 vCPUs (Intel Xeon).", "Together these used 70 vCPU-minutes.", "Of these, the runs added for a study of the band edges with spin–orbit coupling (methods run: r²SCAN, r²SCAN+SOC) used 53 vCPU-minutes.", "A calculation may also rest on runs that weren't added for it."]}}